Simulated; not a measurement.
{"formula": "CoRhSi", "space_group": "P4/nmm", "property": "magnetic ordering temperature, exchange couplings and magnons", "method": {"name": "r²SCAN linear response, with a classical Monte Carlo", "program": "The DFT code and UppASD 6.0.2"}, "notes": ["The spins are turned slightly, with all the electrons free to relax, and the energy is mapped on E = −Σ J e·e over pairs of unit vectors, so a positive J favours parallel spins.", "The response is on a k-mesh of 672 points, with 132 empty bands and a smearing of 0.1 eV.", "The model leaves out anisotropy, which can hold a collinear order against a small gain.", "The Curie–Weiss temperature is much rougher than an ordering temperature, and can have the wrong sign where couplings compete.", "A coupling's neighbours are the number of such pairs that an atom of its first site has, on average.", "The remaining notes are on the crystal's structure and ground state.", "r²SCAN puts the magnetic metals Cr, Fe and Co too low in energy beside many of their compounds, so one that has been made can seem unstable, most of all where that element is among its competing phases.", "r²SCAN can give a metal moments that are too large, or that the real one lacks, and can choose the wrong order."], "caution": "Some of these results are doubtful; see the notes after them.", "structure": {"origin_choice": 2, "cell": {"a": 3.468, "c": 6.138}, "sites": [["Co", "2a", 0.75, 0.25, 0], ["Rh", "2c", 0.25, 0.25, 0.3538], ["Si", "2c", 0.25, 0.25, 0.7372]], "relaxed_in": "r²SCAN", "starting_structure": "a calculated one from the Alexandria database"}, "values": {"neel_temperature_K": null, "mean_field_temperature_K": null, "curie_weiss_temperature_K": 909, "model_keeps_the_order": false, "magnon_bandwidth_meV": null, "mean_spins_with_what_they_induce_μB": {"Co": 1.63}, "chief_couplings": [{"pair": "Co–Co", "distance_Å": 2.45, "neighbours": 2, "spins": "parallel", "J_meV": 140.1}, {"pair": "Co–Co", "distance_Å": 2.45, "neighbours": 2, "spins": "opposed", "J_meV": 9.2}, {"pair": "Co–Co", "distance_Å": 3.47, "neighbours": 2, "spins": "parallel", "J_meV": -15.2}, {"pair": "Co–Co", "distance_Å": 3.47, "neighbours": 2, "spins": "opposed", "J_meV": -9.0}, {"pair": "Co–Co", "distance_Å": 4.9, "neighbours": 4, "spins": "opposed", "J_meV": -1.3}, {"pair": "Co–Co", "distance_Å": 5.48, "neighbours": 2, "spins": "opposed", "J_meV": 1.5}, {"pair": "Co–Co", "distance_Å": 5.48, "neighbours": 2, "spins": "opposed", "J_meV": 1.1}, {"pair": "Co–Co", "distance_Å": 5.48, "neighbours": 4, "spins": "parallel", "J_meV": -0.6}, {"pair": "Co–Co", "distance_Å": 8.23, "neighbours": 16, "spins": "half opposed", "J_meV": {"from": -0.4, "to": 1.4}}]}, "ground_state": {"method": "r²SCAN", "program": "dft", "energy_above_hull_meV_per_atom": 60, "magnetic_order": "antiferromagnetic"}, "notes_on_the_results": {"notes": ["With all its spins parallel, the crystal lies 4.2 meV per spin above this order in r²SCAN, which is far more than in the model. So its spins don't follow the model, and none of these values can be relied on.", "In this calculation it is a metal. The moment on Rh (0.13 μB) counts as induced, and not as a spin.", "All of one atom's couplings add up to: Co +260 meV. In such a sum each counts as positive where it favours this order. The model fades them out between 7 and 14 Å, and each sum is of the faded ones, though the chief couplings are given whole. Pairs that the crystal's symmetry relates have different couplings in this order, which no Heisenberg model on a rigid lattice would give. One cause may be that the order strains the cell, so that the pairs' lengths differ from those listed by up to 0.20 Å. The couplings are therefore averaged for all but the magnons, and then add up to: Co +3.75 meV. In the model, parallel spins lie 116 meV per spin below this order, with the structure held.", "Cooled in UppASD, the model ends in another collinear order, 120 meV per spin below this order. That gain is 98.5% of the cooled state's energy. In that state the Co–Co pairs at 2.45 Å that are opposed in this order have a mean cosine of +1.00, and the Co–Co pairs at 3.47 Å that are opposed in this order have a mean cosine of +1.00.", "In a classical Monte Carlo (UppASD) the cooled state orders at 423 K, against 951 K in mean field. Since that state isn't the collinear order that was calculated, neither of its temperatures is given as a value. Couplings from small turns may not hold so far from the calculated order, so they suggest only that turning some spins would lower it.", "The remaining notes are on the crystal's structure and ground state.", "The pattern of the opposed spins is in doubt, since the order that was lowest in rougher runs seems to lack a change of structure by which the ground state gained.", "In its magnetic order, a distortion strains the crystal by up to 1.9% and shifts atoms by up to 0.07 Å, which is averaged out in the structure that is given."]}, "run_times": {"this_property": ["r²SCAN single point (12 atoms, 112 k-points, spin-polarised, light settings): 11 s on 4 vCPUs (AMD EPYC).", "r²SCAN single point with exchange couplings (12 atoms, 672 k-points, spin-polarised): 69 min on 16 vCPUs (AMD EPYC).", "UppASD, classical Heisenberg Monte Carlo temperature scan with the model's ground state and spin waves (4 spins and 624 couplings per cell, supercells of some thousands of spins): 49 s on 16 vCPUs (AMD EPYC).", "Together these used 19 vCPU-hours."]}}